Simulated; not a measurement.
{"material": "amorphous Sb₂₁As₁₀Se₆₉", "nominal_atomic_percent": {"As": 10.0, "Sb": 21.0, "Se": 69.0}, "how_its_cells_were_made": "A learned potential (a NEP) cooled 6 melts of about 100 atoms (starting temperature 1200 K) at 0.7 K/ps, under 0.3 GPa, and another, PET-MAD, annealed them. VASP, in r²SCAN+rVV10 without spin, then relaxed each glass's atoms and volume at 0 K. The melts were cooled under a load, which was chosen to bring six trial glasses near their measured densities. So fast a quench leaves more disorder than a real glass has, and the composition may really crystallise or unmix.", "cells": 6, "density": {"method": "The volume that VASP's r²SCAN+rVV10 gave after the learned potential's quench.", "known_error": "It was about 4% under the measured density in 32 chalcogenide glasses and films.", "g_per_cm3": 4.86}, "thermal_conductivity": {"method": "Calculated by the harmonic theory of Allen and Feldman, in r²SCAN+rVV10 without spin, by our plane-wave PAW DFT code. That relaxed each cell's atoms again at its volume, to 0.003 eV/Å, and found its force constants by perturbation theory, at 300 eV and Γ. They were interpolated to 4×4×4 wavevectors, with the long-ranged forces of the Born charges. Those forces are left out in cells 2, 3, 4, 5 and 6, where the filled and empty levels at that k-point, which may be a defect's, lie within 0.5 eV, and the levels there are smeared by 0.05 eV. A mode's diffusivity sums its couplings to the others by the heat flux, and we gave that sum's delta function a Gaussian's standard deviation of 0.32 to 0.35 meV, which is four spacings of the lower half of the modes. The modes have Bose–Einstein statistics, and the structure is frozen at every temperature. Anharmonicity, the long free paths of sound waves, any electrons' heat and a film's interfaces are left out.", "known_error": "It usually reads low, and it failed its check on changes. For about 35 chalcogenide glasses and films at room temperature, it gave a median of about 0.75 of the measured value, and 0.6 to 1.15 for eight in ten. Most bulk selenides read about 0.7, as did Ge₂Sb₂Te₅, the best-measured film, while one laboratory's films and two Te-rich glasses mostly read high. It followed the changes among bulk Ge–Ga–Se glasses, but among like tellurides it did worse than assuming none. Other temperatures are unchecked, and many such glasses soften or crystallise below 600 K.", "numerical_tests": "In tests on about ten chalcogenide cells, another k-point moved the value at 300 K by up to 4%, and the recommended 500 eV by about 1% at most. Leaving out the Born charges' forces lowered it by 2 to 6%. VASP's force constants, with our own sum, gave 7% more in one cell. Twice the atoms moved GeSe₂'s by −1 ± 3%.", "cautions": ["Some of these results are doubtful; see the notes after them."], "at_300_k_w_per_m_k": 0.156, "its_standard_error_over_the_cells": 0.004, "by_cell_at_300_k_w_per_m_k": {"1": 0.171, "2": 0.148, "3": 0.157, "4": 0.152, "5": 0.163, "6": 0.145}, "thermal_diffusivity_at_300_k_mm2_per_s": 0.117, "by_temperature_w_per_m_k": {"100 K": 0.144, "150 K": 0.151, "200 K": 0.154, "250 K": 0.155, "300 K": 0.156, "400 K": 0.157, "500 K": 0.157, "600 K": 0.158}, "notes_on_the_results": {"cautions": ["In cell 4, some interpolated modes away from Γ are imaginary, and are left out."]}}, "minimum_thermal_conductivity": {"method": "Cahill and Pohl's formula, for comparison, with the speeds of sound from Voigt's averages of VASP's r²SCAN+rVV10 elastic constants. For those a learned potential proposed how the ions follow a strain.", "known_error": "It reads high. For about 35 chalcogenides, the value at 300 K was a median 1.3 times the measured one, and 1.1 to 2.1 for eight in ten. Such cells' Young's moduli average about 14% under the measured ones, so the speeds are probably a little low.", "longitudinal_and_transverse_speeds_km_per_s": [2.22, 1.16], "at_300_k_w_per_m_k": 0.26, "at_high_temperature_w_per_m_k": 0.26}, "thermodynamics": {"method": "Our harmonic sums over the same r²SCAN+rVV10 modes of our DFT code, at constant volume.", "known_error": "They weren't checked against measurements. They leave out anharmonicity, expansion, the glass transition and the configurational entropy.", "heat_capacity_j_per_g_k": {"100 K": 0.213, "150 K": 0.246, "200 K": 0.261, "250 K": 0.269, "300 K": 0.274, "400 K": 0.278, "500 K": 0.281, "600 K": 0.282}, "vibrational_entropy_at_300_k_j_per_k_and_mole_of_atoms": 44.4, "zero_point_energy_mev_per_atom": 23.1}, "vibrations": {"method": "Our sums over the same harmonic r²SCAN+rVV10 modes and Allen–Feldman diffusivities of our DFT code, with the cells pooled. A participation ratio is 1 where all atoms share a mode's energy equally.", "known_error": "They weren't checked against measurements. In four cells of various glasses, VASP's wavenumbers agreed within about 5 cm⁻¹ (root mean square). So small a cell describes the lowest band poorly, and overstates a localised mode's participation ratio.", "columns": ["per cent of the modes", "their mean diffusivity in mm²/s", "per cent of the conductivity at 300 K", "their mean participation ratio at Γ", "per cent of the infrared intensity at Γ, by the Born charges of cell 1"], "by_wavenumber_per_cm": {"0 to 20": [3.1, 0.459, 12.8, 0.41, 0.6], "20 to 40": [10.0, 0.287, 25.5, 0.5, 1.8], "40 to 60": [12.2, 0.204, 22.0, 0.49, 2.6], "60 to 80": [12.2, 0.142, 15.2, 0.46, 3.8], "80 to 100": [11.0, 0.103, 9.9, 0.41, 6.2], "100 to 120": [8.5, 0.066, 4.9, 0.31, 8.5], "120 to 140": [4.8, 0.035, 1.4, 0.16, 2.4], "140 to 160": [3.1, 0.019, 0.5, 0.08, 11.6], "160 to 180": [4.8, 0.042, 1.7, 0.14, 19.2], "180 to 200": [6.8, 0.043, 2.4, 0.19, 17.5], "200 to 220": [8.3, 0.032, 2.2, 0.18, 12.1], "220 to 240": [6.2, 0.018, 0.9, 0.11, 6.7], "240 to 260": [4.8, 0.01, 0.4, 0.07, 5.1], "260 to 280": [3.6, 0.005, 0.1, 0.05, 1.0], "280 to 300": [0.4, 0.0, 0.0, 0.02, 0.0], "300 to 320": [0.2, 0.0, 0.0, 0.02, 0.8]}}, "run_times": ["r²SCAN+rVV10 relaxation, perturbation theory with a field and Allen–Feldman sums in our DFT code (97 atoms): 998 s on 16 vCPUs (AMD EPYC).", "r²SCAN+rVV10 relaxation, perturbation theory and Allen–Feldman sums in our DFT code, 5 runs (97 to 103 atoms): 907 to 1,235 s each on 16 vCPUs (AMD EPYC)."]}